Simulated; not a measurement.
{"material": "amorphous Sn₆₈Zn₂₃Hf₉ oxide", "nominal_atomic_percent": {"Hf": 3.25, "O": 63.9, "Sn": 24.55, "Zn": 8.3}, "how_its_cells_were_made": "The learned potential PET-MAD-S 1.6 cooled 6 melts of about 100 atoms (starting temperature 3300 to 3800 K) at 73 to 250 K/ps, with its pressure corrected to DFT's, to 45% of their starting temperature, and then to 300 K in a few ps. VASP, in r²SCAN+rVV10 without spin, then relaxed each glass's atoms and volume at 0 K. Springs kept the hot anions from pairing. So fast a quench leaves more disorder than a real glass has, and the composition may really crystallise or unmix.", "cell": "Number 1 of 6. One cell's values scatter about the glass's.", "atoms_in_the_cell": {"Hf": 3, "O": 62, "Sn": 24, "Zn": 8}, "structure": {"method": "A learned potential's quench, last relaxed in r²SCAN+rVV10 by our DFT code.", "cubic_cell_side_angstrom": 10.726, "positions_angstrom": {"Hf": [[1.41, 5.79, 3.45], [8.85, 10.54, 2.26], [6.36, 8.36, 2.29]], "O": [[0.77, 1.68, 4.59], [8.56, 1.09, 3.9], [8.0, 3.73, 4.03], [0.08, 7.27, 3.63], [8.42, 0.21, 7.5], [1.69, 5.21, 1.56], [5.85, 7.25, 3.91], [4.65, 5.32, 9.47], [3.03, 5.45, 7.21], [6.86, 6.44, 8.92], [4.99, 3.37, 7.45], [9.53, 6.56, 0.15], [0.79, 1.43, 10.11], [8.42, 8.56, 2.47], [0.37, 0.36, 7.45], [8.63, 9.36, 5.37], [6.8, 1.52, 5.8], [6.38, 7.74, 0.31], [2.39, 2.31, 2.0], [5.37, 9.65, 5.04], [0.95, 8.45, 0.22], [0.72, 5.6, 5.63], [1.16, 5.47, 9.56], [9.81, 6.54, 7.74], [5.49, 3.79, 4.1], [5.53, 5.68, 5.88], [1.29, 3.21, 7.45], [9.81, 9.08, 8.76], [10.25, 1.74, 2.15], [9.67, 3.09, 5.96], [3.02, 4.74, 4.18], [2.79, 10.57, 6.33], [4.88, 1.43, 3.26], [6.82, 10.38, 2.37], [2.54, 10.38, 3.74], [4.36, 4.2, 1.42], [4.77, 1.53, 0.14], [4.57, 9.18, 1.83], [0.65, 8.54, 5.87], [9.96, 3.77, 0.04], [2.49, 3.33, 10.04], [0.02, 9.97, 3.03], [6.84, 2.39, 8.8], [3.15, 0.98, 8.7], [1.67, 8.07, 8.29], [7.91, 4.37, 7.3], [7.24, 6.1, 2.24], [6.72, 8.22, 6.78], [3.99, 9.18, 9.89], [3.33, 2.4, 5.36], [2.26, 10.63, 1.08], [10.57, 4.49, 3.23], [9.56, 2.27, 8.7], [2.37, 7.62, 2.65], [7.22, 2.31, 1.77], [2.98, 7.6, 5.2], [3.6, 6.94, 0.25], [8.93, 0.35, 0.27], [4.25, 7.92, 7.62], [5.43, 10.57, 7.73], [7.08, 4.32, 10.5], [8.37, 6.25, 5.18]], "Sn": [[1.27, 0.81, 2.71], [5.01, 7.68, 5.71], [1.72, 1.59, 6.44], [4.97, 7.36, 9.51], [3.54, 9.83, 8.04], [8.16, 2.29, 7.25], [6.29, 4.41, 8.59], [10.01, 0.37, 9.32], [7.63, 6.15, 0.27], [0.2, 7.32, 9.53], [0.56, 3.4, 9.3], [3.99, 4.27, 6.01], [6.85, 10.19, 6.33], [6.79, 2.09, 3.76], [9.62, 5.09, 6.27], [9.99, 9.6, 6.77], [1.44, 8.76, 4.01], [1.84, 6.9, 6.73], [2.77, 1.45, 10.64], [2.8, 8.65, 0.94], [3.78, 3.22, 3.09], [6.8, 5.41, 4.12], [3.02, 5.07, 0.06], [9.85, 2.74, 3.92]], "Zn": [[10.5, 5.09, 1.23], [8.8, 2.41, 0.64], [5.84, 3.12, 0.71], [8.01, 7.15, 7.51], [4.04, 0.31, 4.78], [5.09, 1.61, 8.48], [9.06, 7.81, 4.12], [5.18, 0.29, 1.55]]}}, "density": {"method": "The volume that VASP's r²SCAN+rVV10 gave after the learned potential's quench.", "known_error": "It was 4% from the measured density (root mean square) in 45 oxide glasses and dense films.", "g_per_cm3": 6.59}, "thermal_conductivity": {"method": "Calculated by the harmonic theory of Allen and Feldman, in r²SCAN+rVV10 without spin, by our plane-wave PAW DFT code. That relaxed the cell's atoms again at its volume, to 0.003 eV/Å, and found its force constants by perturbation theory, at 500 eV and Γ. They were interpolated to 4×4×4 wavevectors, with the long-ranged forces of the Born charges. A mode's diffusivity sums its couplings to the others by the heat flux, and we gave that sum's delta function a Gaussian's standard deviation of 1.1 meV, which is four spacings of the lower half of the modes. The modes have Bose–Einstein statistics, and the structure is frozen at every temperature. Anharmonicity, the long free paths of sound waves, any electrons' heat and a film's interfaces are left out.", "known_error": "It usually reads low, and it failed its check on films. For about 55 bulk oxide glasses at room temperature, it gave a median 0.8 of the measured value, and 0.65 to 1.1 for eight in ten. About a quarter of those were measured as diffusivities, which we multiplied by our own heat capacities. For 19 oxide and nitride films the median was 0.8 too, but that range was 0.5 to 1.6, and it predicted the changes between one laboratory's films no better than assuming none. In–Zn and In–Ga–Zn oxides read 0.45 to 0.75, and no oxide of Hf or Zr could be checked. Other temperatures are nearly unchecked, and the cold values can be much lower still, as Si₃N₄'s was at 100 K.", "at_300_k_w_per_m_k": 0.778, "along_x_y_and_z_at_300_k_w_per_m_k": [0.806, 0.812, 0.716], "by_temperature_w_per_m_k": {"100 K": 0.421, "150 K": 0.561, "200 K": 0.66, "250 K": 0.729, "300 K": 0.778, "400 K": 0.839, "500 K": 0.872, "600 K": 0.892}}, "dielectric_response": {"method": "Perturbation theory in r²SCAN+rVV10 by our DFT code, on a shifted 2×2×2 mesh, with the ions' part from the harmonic modes at Γ. One soft mode can dominate that part in a cell.", "known_error": "These weren't themselves checked against measurements. In 356 oxide cells both constants were a median 2% above those of a method in VASP, whose static constant erred by about 25% against measured oxides. That one was 1.6 to 1.8 times too high for five of nine films with much La or Zr, and only 0.4 to 0.6 of the four highest measured constants, those of Nb₂O₅, SrTa₂O₆, LaLuO₃ and a bismuth borate.", "electronic_dielectric_constant": 4.26, "static_dielectric_constant": 13.9, "mean_born_charges_e": {"Hf": 4.83, "O": -2.1, "Sn": 4.09, "Zn": 2.19}}, "notes_on_the_results": {"remarks": ["1 of the 6 melts showed Bragg peaks at first, and ended amorphous only when cooled again, faster."]}, "run_times": ["r²SCAN+rVV10 relaxation, perturbation theory with a field and Allen–Feldman sums in our DFT code (97 atoms): 609 s on 16 vCPUs (AMD EPYC)."]}